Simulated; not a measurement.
{"formula": "Bi", "space_group": "Pmmn", "property": "relaxed structure and formation energy", "method": {"name": "r²SCAN+rVV10", "program": "dft", "known_error": "On elements in our tests, it missed measured volumes by 1.5% on average. Its competing phases and elements may have used any of our builds. Put on one zero, their energies agreed within 0.13 meV per atom in nine of ten, but about one magnetic run in fifty ended in another state."}, "notes": ["The values with spin–orbit coupling rest on a further run, with no atom moved. All the others leave it out.", "The hull is built from a list of measured and predicted phases of these elements, in the same method. Most of those were relaxed by a learned potential and then loosely by DFT, which in a few left the potential's cell as it was.", "Without spin–orbit coupling, which lowers free atoms of Tl, Pb, Bi and Po, the cohesive energy is too high.", "A label such as Bi1 counts that element's sites, in the structure's order.", "The formation energy is relative to rhombohedral Bi."], "structure": {"origin_choice": 2, "cell": {"a": 4.545, "b": 19.316, "c": 4.748}, "sites": [["Bi", "2a", 0.25, 0.25, 0.1598], ["Bi", "2b", 0.25, 0.75, 0.2783], ["Bi", "4e", 0.25, 0.0828, 0.2016], ["Bi", "4e", 0.25, 0.5854, 0.3653]], "relaxed_in": "r²SCAN+rVV10", "before_relaxation": {"source": "a calculated one from the Alexandria database", "space_group": "Pmmn", "origin_choice": 2, "cell": {"a": 4.612, "b": 19.502, "c": 4.816}, "sites": [["Bi", "2a", 0.25, 0.25, 0.1663], ["Bi", "2b", 0.25, 0.75, 0.2721], ["Bi", "4e", 0.25, 0.0829, 0.2078], ["Bi", "4e", 0.25, 0.5857, 0.3597]]}}, "values": {"formation_energy_eV_per_atom": 0.036, "energy_above_hull_meV_per_atom": 36, "cohesive_energy_eV_per_atom": 2.51, "band_gap_eV": 0.0, "states_at_fermi_level_per_eV_per_atom": null, "unenhanced_sommerfeld_coefficient_mJ_per_K2_per_mol_of_atoms": null, "density_g_per_cm3": 9.99, "volume_Å3_per_atom": 34.73, "magnetic_order": "none", "formation_energy_with_spin_orbit_eV_per_atom": 0.043, "band_gap_with_spin_orbit_eV": 0.0, "states_at_fermi_level_with_spin_orbit_per_eV_per_atom": null, "dimensions_of_bonding": 3, "is_polar": false, "nearest_neighbours_Å": {"Bi–Bi": 3.07}, "neighbours": {"Bi1": "6 Bi (2 at 3.08, 2 at 3.24 and 2 at 3.50 Å) [octahedron, uneven bonds, angles 81 to 95°]", "Bi2": "6 Bi (2 at 3.08, 2 at 3.21 and 2 at 3.50 Å) [octahedron, uneven bonds, angles 81 to 95°]", "Bi3": "6 Bi at 3.07 to 3.52 Å [octahedron, uneven bonds, angles 80 to 101°]", "Bi4": "6 Bi at 3.07 to 3.52 Å [octahedron, uneven bonds, angles 79 to 98°]"}}, "measured": ["Measured on Bi (phase not stated): band gap 0.8 eV (monolayer, planar honeycomb bonded to SiC(0001), topologically nontrivial gap).", "Measured on Bi (R-3m): cohesive energy 50 kcal/mol (298 K).", "Measured on Bi (R-3m): cohesive energy 2.18 eV per atom (0 K).", "Measured on Bi (R-3m): cohesive energy 2.15 eV per atom.", "Measured on Bi (rhombohedral, R-3m): density 9.8 g/cm³ (298 K).", "Measured on Bi (R-3m): density 9747 kg/m³ (293 K).", "Measured on Bi (R-3m): density 9.747 g/cm³ (at STP).", "Measured on Bi (R-3m): volume 35.39 Å³/atom (diffraction).", "Measured on Bi (R-3m): volume 35.38 Å³/atom (diffraction).", "Measured on Bi (R-3m): volume 34.99 Å³/atom (4 K, diffraction)."], "notes_on_the_results": {"notes": ["DFT reaches this structure both by itself and after a learned potential has taken the relaxation's first steps. No distortion of lower symmetry was looked for, except any that an order of spins or orbitals brings, so the crystal may be unstable against one.", "Another structure of this formula, a measured one (COD 9009658) in space group R-3m, lies 36 meV per atom below the crystal. That structure has a formation energy of 0.000 eV per atom and 35.3 Å³ per atom, and is listed with 2 atoms in its primitive cell. On its own mesh of k-points, that structure's gap is zero in r²SCAN+rVV10.", "No moments survive from a start with parallel spins. The first, coarse run had moments, which died in the relaxation.", "It has no gap, as the valence and conduction bands overlap, by at least 0.51 eV.", "With spin–orbit coupling it has no gap, as the valence and conduction bands overlap by at least 0.11 eV. Without it there is none, as they overlap by at least 0.51 eV. The two overlaps come from different k-points, so a change in them needn't all be the coupling's.", "No value is given for the states at the Fermi level or the Sommerfeld coefficient, since the k-mesh may be too coarse for them."]}, "run_times": {"relaxation_and_ground_state": ["The learned potential PET-MAD, first guess at the structure, which DFT may not use (12 atoms): 14 s on 4 vCPUs (AMD EPYC).", "r²SCAN+rVV10 single point, 2 runs (12 atoms, 24 k-points, spin-polarised): 34 to 41 s each on 4 vCPUs (AMD EPYC).", "r²SCAN+rVV10 single point (12 atoms, 216 k-points): 12 s on 16 vCPUs (AMD EPYC).", "r²SCAN+rVV10 relaxation, 5 runs (12 atoms): from 16 s (32 k-points, 10 steps) to 92 s (98 k-points, spin-polarised, 14 steps) on 16 vCPUs (AMD EPYC), summing to 4.1 min.", "r²SCAN+rVV10 single point with band energies, 3 runs (12 atoms, 100 k-points): from 10 s (bands at 39 k-points) to 18 s (bands at 85 k-points) on 16 vCPUs (AMD EPYC), summing to 45 s.", "r²SCAN+rVV10 single point with density of states (12 atoms, 50 k-points, 400-point k-mesh for the density of states): 16 s on 16 vCPUs (AMD EPYC).", "r²SCAN+rVV10+SOC single point with density of states (12 atoms, 50 k-points, 400-point k-mesh for the density of states): 53 s on 16 vCPUs (AMD EPYC).", "r²SCAN+rVV10+SOC single point with band energies (12 atoms, 50 k-points, bands at 14 k-points): 21 s on 16 vCPUs (AMD EPYC).", "Together these used 1.8 vCPU-hours."]}}